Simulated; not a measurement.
{"formula": "Mg6CoSn2", "space_group": "P-62m", "property": "magnetic ground state among collinear orders", "method": {"name": "r²SCAN", "program": "dft", "known_error": "On metals of V to Ni other than oxides and halides in our tests, it told rightly whether a magnet has a net moment or is an antiferromagnet in 82 of 96, made strong magnets' net moments 14% too large on average, and gave moments to 13 of 22 that have no magnetic order. Its competing phases and elements may have used any of our builds. Put on one zero, their energies agreed within 0.13 meV per atom in nine of ten, but about one magnetic run in fifty ended in another state."}, "notes": ["The moments are spins alone, and a site's is that within a sphere whose radius is about 0.4 of its atom's shortest bond.", "The values with spin–orbit coupling rest on a further run, with no atom moved and the spins started along c. All the others leave it out.", "r²SCAN puts the magnetic metals Cr, Fe and Co too low in energy beside many of their compounds, so one that has been made can seem unstable, most of all where that element is among its competing phases.", "Plain r²SCAN's moments in the antiferromagnetic metals that we tested were about right where the measured ones are large, but 1 to 2 μB too high where those are about 2 μB or less. Plain r²SCAN also gives moments, small or large, to many metals that have no magnetic order."], "caution": "Some of these results are doubtful; see the notes after them.", "values": {"magnetic_order": "antiferromagnetic", "kind_of_order_is_decided_in_this_method": true, "net_moment_μB_per_formula_unit": 0.0, "site_moments_μB": {"Co": [1.21, -1.21]}, "with_spin_orbit": {"sizes_of_spin_moments_μB": {"Co": 1.19}}, "without_it_on_the_same_k_points": {"sizes_of_spin_moments_μB": {"Co": 1.2}}, "list_of_orders": [{"order": "the ground state's order (spins opposed in all of the Co–Co pairs at 3.37 Å and none at 7.99 Å)", "energy_meV_per_magnetic_atom": -86}, {"order": "spins opposed in all of the Co–Co pairs at 3.37 Å and 2/3 at 7.99 Å", "energy_meV_per_magnetic_atom": -85}, {"order": "spins opposed in half of the Co–Co pairs at 3.37 Å and 2/3 at 7.99 Å", "energy_meV_per_magnetic_atom": -45}, {"order": "spins opposed in half of the Co–Co pairs at 3.37 Å and none at 7.99 Å", "energy_meV_per_magnetic_atom": -45}, {"order": "parallel spins (0.7 μB on Co)", "energy_meV_per_magnetic_atom": 0}]}, "structure": {"cell": {"a": 8.011, "c": 3.375}, "sites": [["Mg", "3f", 0.3557, 0, 0], ["Mg", "3g", 0.7493, 0, 0.5], ["Co", "1a", 0, 0, 0], ["Sn", "2d", "1/3", "2/3", 0.5]], "relaxed_in": "r²SCAN", "starting_structure": "a calculated one from the Alexandria database"}, "ground_state": {"method": "r²SCAN", "program": "dft", "energy_above_hull_meV_per_atom": 125}, "notes_on_the_results": {"notes": ["By their coarse meshes of k-points, the list's energies can be several meV off.", "Spins are opposed in all of the Co–Co pairs at 3.38 Å. The spins form alternating (001) layers, 3.4 Å apart.", "This is the lowest state found from seven collinear starts. The list's distances and energies, per Co, are from rougher runs with fewer k-points, on the structure relaxed from parallel spins. With the two compared states relaxed and with the full k-points, this state lies 86 meV per Co below parallel spins. The list leaves out further states, from −10.2 up."]}}